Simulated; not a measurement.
{"material": "Pt(111) on C(0001) (graphite structure)", "family": "metal films on covalent crystals", "design": {"metal": "Pt(111)", "substrate": "graphite(0001)"}, "interface": "Pt(111) on C(0001) (graphite structure)", "metal_structure": "fcc", "model": "A clean film on a clean face, at 0 K. It is strained to a common cell with at least six of its atoms to a layer, and never to a smaller one or a multiple of that, even where the two lattices match, so it usually meets the face at many different sites. The work of adhesion is the work to part them, or twice the metal's surface energy if that is less. The contact angle follows from it by the Young–Dupré equation.", "method": "r²SCAN+rVV10 with PAW at 450 eV, in the DFT code. The learned potential PET-MAD searched for the face's reconstruction and the film's placing, and DFT relaxed the lowest that it found, with the ceramic's lower half held and the film's outer layers rigid. There is no dipole correction. The ceramic's surface energy is for a slab 50 Å thick, with four times the layers of the one under the film and all its atoms free, by r²SCAN+rVV10, with its own PAW datasets and a smooth cutoff centred on 450 eV, with a dipole correction and 0.05 eV of smearing. A slab half as thick gives the same within 1%. Each material's crystal, the ceramic's surface energy, the metal's and an insulator's band edges were calculated once beforehand, and aren't among this design's timed runs. The crystals and edges are from the DFT code, and a surface energy whose method isn't given above is from the DFT code.", "check_against_measurements": {"summary": "This method failed its check. The work of adhesion was compared with published wetting, mostly read at second hand. Nearly all is of liquid drops, whose works were divided by 0.78, the median ratio of the liquids' measured tensions to the calculated surface energies. On 27 pairs, changes were 0.65 J/m² off, where 0.45 was allowed and predicting none gives 0.61, and the values were 0.7 J/m² too high on average, perhaps because the measured faces were oxidised. Changes of metal on one crystal were 0.44 off, against 0.70, and changes of crystal 0.92, against 0.36. The angle was not scored, and the height and the barrier are unchecked. Only six of the listed crystals were compared, and no film of Sb, Bi or a compound.", "properties": {}}, "caution": "Some of these results are doubtful; see the notes after them.", "work_of_adhesion_J_per_m2": 0.58, "work_to_part_J_per_m2": 0.58, "work_to_part_before_sides_relax_J_per_m2": 0.58, "work_to_part_by_PET_MAD_J_per_m2": 0.12, "given_back_as_sides_relax_J_per_m2": {"film": 0.0, "ceramic": 0.0}, "contact_angle_degrees": 137, "metal_surface_energy_J_per_m2": 2.1, "ceramic_surface_energy_mean_of_both_faces_J_per_m2": 0.22, "first_layer_above_highest_ceramic_atom_angstrom": 3.43, "first_layer_to_nearest_ceramic_atom": {"Pt–C": {"least_angstrom": 3.44, "mean_angstrom": 3.51, "film_atoms": 7, "film_atoms_near_the_least": 7, "near_means_within_angstrom": 0.35}}, "in_the_top_angstrom_of_a_cell_of_the_bare_face": "2 C", "area_angstrom2": 47.0, "film_principal_strains": [0.0029, 0.0029], "angle_as_laid_between_film_shortest_in_plane_bond_and_face_shortest_repeat_degrees": 19.1, "k_mesh": [4, 4, 1], "structure_relaxed_by_PET_MAD": {"cell_angstrom": [[7.365, 0.0, 0.0], [-3.683, 6.379, 0.0], [0.0, 0.0, 32.095]], "elements": ["C", "C", "C", "C", "C", "C", "C", "C", "C", "C", "C", "C", "C", "C", "C", "C", "C", "C", "C", "C", "C", "C", "C", "C", "C", "C", "C", "C", "C", "C", "C", "C", "C", "C", "C", "C", "C", "C", "C", "C", "C", "C", "C", "C", "C", "C", "C", "C", "C", "C", "C", "C", "C", "C", "C", "C", "C", "C", "C", "C", "C", "C", "C", "C", "C", "C", "C", "C", "C", "C", "C", "C", "Pt", "Pt", "Pt", "Pt", "Pt", "Pt", "Pt", "Pt", "Pt", "Pt", "Pt", "Pt", "Pt", "Pt", "Pt", "Pt", "Pt", "Pt", "Pt", "Pt", "Pt", "Pt", "Pt", "Pt", "Pt", "Pt", "Pt", "Pt"], "positions_angstrom": [[3.646, 6.362, 5.5], [6.101, 2.109, 5.5], [4.874, 4.235, 5.5], [-1.264, 6.362, 5.5], [1.191, 2.109, 5.5], [-0.037, 4.235, 5.5], [1.191, 6.362, 5.5], [3.646, 2.109, 5.5], [2.418, 4.235, 5.5], [1.191, 0.692, 5.5], [-0.037, 2.818, 5.5], [-1.264, 4.944, 5.5], [3.646, 0.692, 5.5], [2.418, 2.818, 5.5], [1.191, 4.944, 5.5], [6.101, 0.692, 5.5], [4.873, 2.818, 5.5], [3.646, 4.944, 5.5], [0.0, 0.0, 9.065], [-1.228, 2.126, 9.065], [-2.455, 4.252, 9.065], [2.455, 0.0, 9.065], [1.228, 2.126, 9.065], [0.0, 4.252, 9.065], [4.91, 0.0, 9.065], [3.683, 2.126, 9.065], [2.455, 4.252, 9.065], [0.0, 1.418, 9.065], [-1.228, 3.544, 9.065], [-2.455, 5.67, 9.065], [2.455, 1.418, 9.065], [1.228, 3.544, 9.065], [0.0, 5.67, 9.065], [4.91, 1.418, 9.065], [3.683, 3.544, 9.065], [2.455, 5.67, 9.065], [0.007, -0.007, 12.757], [-1.221, 2.12, 12.758], [-2.448, 4.246, 12.759], [2.462, -0.006, 12.757], [1.234, 2.12, 12.757], [0.007, 4.246, 12.758], [4.917, -0.007, 12.757], [3.689, 2.12, 12.757], [2.462, 4.246, 12.757], [1.234, 0.702, 12.757], [0.007, 2.828, 12.758], [-1.221, 4.954, 12.759], [3.689, 0.702, 12.757], [2.462, 2.828, 12.757], [1.234, 4.954, 12.757], [6.144, 0.702, 12.757], [4.917, 2.828, 12.759], [3.689, 4.954, 12.758], [0.023, -0.006, 16.466], [-1.205, 2.121, 16.465], [-2.432, 4.247, 16.463], [2.478, -0.007, 16.467], [1.25, 2.121, 16.468], [0.022, 4.247, 16.465], [4.933, -0.005, 16.466], [3.706, 2.122, 16.468], [2.478, 4.247, 16.466], [0.023, 1.413, 16.466], [-1.205, 3.539, 16.463], [-2.432, 5.664, 16.465], [2.478, 1.412, 16.466], [1.25, 3.538, 16.466], [0.022, 5.664, 16.467], [4.933, 1.414, 16.467], [3.706, 3.538, 16.465], [2.478, 5.664, 16.467], [1.588, 8.865, 19.783], [4.218, 9.775, 19.784], [2.113, 11.599, 19.784], [3.692, 7.042, 19.785], [6.848, 10.687, 19.786], [8.426, 6.131, 19.783], [6.323, 7.954, 19.783], [2.124, 7.346, 22.079], [4.755, 8.258, 22.077], [2.65, 10.08, 22.076], [0.544, 11.902, 22.078], [7.385, 9.168, 22.077], [5.28, 10.992, 22.079], [6.858, 6.435, 22.077], [2.661, 5.832, 24.329], [5.292, 6.743, 24.329], [3.187, 8.565, 24.329], [1.083, 10.388, 24.329], [7.922, 7.654, 24.329], [5.818, 9.476, 24.329], [3.713, 11.299, 24.329], [1.609, 8.869, 26.596], [4.239, 9.78, 26.596], [2.135, 11.603, 26.596], [3.713, 7.046, 26.596], [6.87, 10.691, 26.596], [8.448, 6.135, 26.596], [6.344, 7.958, 26.596]]}, "structure_relaxed_by_DFT": {"cell_angstrom": [[7.365, 0.0, 0.0], [-3.683, 6.379, 0.0], [0.0, 0.0, 32.095]], "elements": ["C", "C", "C", "C", "C", "C", "C", "C", "C", "C", "C", "C", "C", "C", "C", "C", "C", "C", "C", "C", "C", "C", "C", "C", "C", "C", "C", "C", "C", "C", "C", "C", "C", "C", "C", "C", "C", "C", "C", "C", "C", "C", "C", "C", "C", "C", "C", "C", "C", "C", "C", "C", "C", "C", "C", "C", "C", "C", "C", "C", "C", "C", "C", "C", "C", "C", "C", "C", "C", "C", "C", "C", "Pt", "Pt", "Pt", "Pt", "Pt", "Pt", "Pt", "Pt", "Pt", "Pt", "Pt", "Pt", "Pt", "Pt", "Pt", "Pt", "Pt", "Pt", "Pt", "Pt", "Pt", "Pt", "Pt", "Pt", "Pt", "Pt", "Pt", "Pt"], "positions_angstrom": [[3.646, 6.362, 5.5], [6.101, 2.109, 5.5], [4.874, 4.235, 5.5], [-1.264, 6.362, 5.5], [1.191, 2.109, 5.5], [-0.037, 4.235, 5.5], [1.191, 6.362, 5.5], [3.646, 2.109, 5.5], [2.418, 4.235, 5.5], [1.191, 0.692, 5.5], [-0.037, 2.818, 5.5], [-1.264, 4.944, 5.5], [3.646, 0.692, 5.5], [2.418, 2.818, 5.5], [1.191, 4.944, 5.5], [6.101, 0.692, 5.5], [4.873, 2.818, 5.5], [3.646, 4.944, 5.5], [0.0, 0.0, 9.065], [-1.228, 2.126, 9.065], [-2.455, 4.252, 9.065], [2.455, 0.0, 9.065], [1.228, 2.126, 9.065], [0.0, 4.252, 9.065], [4.91, 0.0, 9.065], [3.683, 2.126, 9.065], [2.455, 4.252, 9.065], [0.0, 1.418, 9.065], [-1.228, 3.544, 9.065], [-2.455, 5.67, 9.065], [2.455, 1.418, 9.065], [1.228, 3.544, 9.065], [0.0, 5.67, 9.065], [4.91, 1.418, 9.065], [3.683, 3.544, 9.065], [2.455, 5.67, 9.065], [0.002, -0.0, 12.508], [-1.226, 2.126, 12.508], [-2.453, 4.252, 12.508], [2.457, -0.0, 12.508], [1.229, 2.126, 12.508], [0.002, 4.252, 12.508], [4.912, -0.0, 12.508], [3.684, 2.126, 12.508], [2.457, 4.252, 12.508], [1.229, 0.708, 12.508], [0.002, 2.835, 12.508], [-1.226, 4.961, 12.508], [3.684, 0.708, 12.508], [2.457, 2.835, 12.508], [1.229, 4.961, 12.508], [6.139, 0.709, 12.508], [4.912, 2.835, 12.508], [3.684, 4.961, 12.508], [0.018, -0.009, 15.962], [-1.21, 2.118, 15.957], [-2.437, 4.244, 15.952], [2.473, -0.009, 15.959], [1.245, 2.118, 15.962], [0.017, 4.244, 15.956], [4.928, -0.008, 15.964], [3.701, 2.118, 15.96], [2.473, 4.244, 15.962], [0.018, 1.409, 15.962], [-1.21, 3.535, 15.951], [-2.437, 5.661, 15.957], [2.473, 1.409, 15.965], [1.245, 3.535, 15.962], [0.018, 5.661, 15.959], [4.928, 1.409, 15.96], [3.701, 3.535, 15.957], [2.473, 5.661, 15.962], [1.602, 8.857, 19.401], [4.232, 9.768, 19.398], [2.127, 11.59, 19.401], [3.706, 7.034, 19.396], [6.862, 10.678, 19.398], [8.441, 6.123, 19.396], [6.336, 7.945, 19.394], [2.129, 7.345, 21.677], [4.759, 8.256, 21.676], [2.655, 10.079, 21.678], [0.549, 11.901, 21.677], [7.389, 9.167, 21.676], [5.284, 10.991, 21.676], [6.864, 6.435, 21.676], [2.651, 5.835, 23.915], [5.281, 6.747, 23.915], [3.177, 8.569, 23.915], [1.072, 10.392, 23.915], [7.912, 7.658, 23.915], [5.807, 9.48, 23.915], [3.703, 11.303, 23.915], [1.598, 8.873, 26.182], [4.229, 9.784, 26.182], [2.125, 11.606, 26.182], [3.703, 7.05, 26.182], [6.859, 10.695, 26.182], [8.438, 6.139, 26.182], [6.333, 7.962, 26.182]]}, "notes_on_the_results": {"warnings": ["The ceramic itself would cleave for less than the work of adhesion, at 0.43 J/m².", "The film lies on a thinner slab than the surface energy is for, and wasn't tried on a thicker one.", "PET-MAD has no long-range dispersion, and widens the gaps between this crystal's layers. The lowest is held 6% too wide. DFT may have stopped before the upper ones closed, so a rise of the whole top layer isn't the film's doing, and the work to part may be a little low.", "The film lies far from the ceramic, and its relaxation tested each atom's force but not the net pull on the film. So it may lie a little high, which would make the work to part a little low."]}, "run_times": ["search of a film's placings with PET-MAD (100 atoms): 97 s on 16 vCPUs (AMD EPYC).", "r²SCAN+rVV10 relaxation of a slab, 5 runs (28 to 100 atoms): 31 to 329 s each on 16 vCPUs (AMD EPYC, Intel Xeon)."]}